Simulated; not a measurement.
{"formula": "Ca3Sn5", "space_group": "Cmcm", "property": "electric field gradients and quadrupole couplings", "method": {"name": "r²SCAN", "program": "dft", "known_error": "In our tests on 74 crystals, 83 quadrupole couplings of various elements lay typically 10% from the measured ones, and within 25% four times in five, though small ones can be far off."}, "notes": ["The gradients are for atoms at rest. Vzz is the tensor's principal value of largest size. A coupling is the size of eQVzz/h, for the isotope's tabulated quadrupole moment Q (Stone, IAEA, INDC(NDS)-0833, 2021). A site's number counts its element's sites in the structure's order.", "Spin–orbit coupling is left out, which can move the gradients at and beside Sn. In our tests it moved some heavy elements' by next to nothing, and Bi's in Bi₂Se₃ by over half."], "caution": "Some of these results are doubtful; see the notes after them.", "values": {"sites": {"Ca1": {"Vzz_1e21_V_per_m2": -0.42, "asymmetry": 0.22, "Vzz_axis": "along c (towards a neighbouring Sn)", "isotope": "43Ca", "quadrupole_coupling_size_MHz": 0.414, "highest_NQR_line_MHz": 0.088}, "Ca2": {"Vzz_1e21_V_per_m2": 0.57, "asymmetry": 0.18, "Vzz_axis": "towards a neighbouring Sn", "isotope": "43Ca", "quadrupole_coupling_size_MHz": 0.565, "highest_NQR_line_MHz": 0.121}, "Sn1": {"Vzz_1e21_V_per_m2": -7.13, "asymmetry": 0.11}, "Sn2": {"Vzz_1e21_V_per_m2": -10.7, "asymmetry": 0.85}, "Sn3": {"Vzz_1e21_V_per_m2": -3.92, "asymmetry": 0.42}}}, "structure": {"cell": {"a": 10.346, "b": 8.316, "c": 10.529}, "sites": [["Ca", "4c", 0, 0.1408, 0.25], ["Ca", "8e", 0.2976, 0, 0], ["Sn", "4c", 0, 0.5327, 0.25], ["Sn", "8f", 0, 0.1892, 0.5482], ["Sn", "8g", 0.2071, 0.7897, 0.25]], "relaxed_in": "r²SCAN", "starting_structure": "a calculated one from the Alexandria database"}, "ground_state": {"method": "r²SCAN", "program": "dft", "energy_above_hull_meV_per_atom": 47, "magnetic_order": "none"}, "notes_on_the_results": {"notes": ["At Sn1, Sn2 and Sn3, a coarser mesh of k-points may change the gradient by up to a quarter, or by 0.04 × 10²¹ V/m² where it is small.", "Where the asymmetry is near 1, Vzz's sign and axis say little."]}, "run_times": {"this_property": ["r²SCAN single point with electric field gradients, 2 runs (16 atoms): 15 s (192 k-points) and 22 s (500 k-points) on 16 vCPUs (AMD EPYC)."]}}